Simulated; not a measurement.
{"step": "SiH2N(CH3)2* → N(CH3)2* + SiH2*", "face": "C54-TiSi₂(131)", "about": "Part of a network of reactions for the thermal atomic layer deposition of TiSi2 on itself. The slab was cut from the crystal at rev-vdW-DF2's lattice (a = 4.805, b = 8.267, c = 8.541 Å), and is 7.5 Å thick, with its lowest 50% of atoms held and Si and Ti outermost. In rev-vdW-DF2 its surface energy is 10% above that of the lowest face that was tried, (111), at chemical potentials midway between those of the film's equilibria with its two neighbouring solids. In rev-vdW-DF2's tests of this slab with Cl, CO and an adatom, a finer k-mesh than the energies' moved an energy of adsorption by up to 0.01 eV (0.8%), a wider cell (where the site was the same) by 0.008 eV (0.5%), and more held layers by 0.01 eV (0.7%), where the percentages are of those energies' mean size. By rev-vdW-DF2's static energies this ending would take up more Si even at the film's Si-poor limit, so a lone fragment here binds to a face that would probably be partly covered. The film is taken to be this form of the crystal, though it may grow in another, or be amorphous.", "method": "Plane-wave PAW DFT in our DFT code. rev-vdW-DF2 made the structures and vibrations, from starts that learned potentials proposed, and r²SCAN+rVV10, optB88-vdW and RPBE are single points on those structures. optB88-vdW is close kin to rev-vdW-DF2, so their agreement shows little, and RPBE has no dispersion, so it binds large fragments too weakly. A star marks what is adsorbed. Each fragment is alone in its cell on a clean face, where a film that grows is crowded and rough. Energies are electronic, with no zero-point energy unless they say so. The slab is Ti24Si48, with its lowest 36 atoms held, in a cell of 1.11 nm² by 25 Å, with a dipole correction. Its k-mesh is 2×2 shifted for structures and 3×3 shifted for energies, which are extrapolated from a Gaussian smearing of 0.2 eV. Each energy had a search for lower electronic states. rev-vdW-DF2's also tested for a magnet, and the other methods have spin only where it found one. Wavenumbers are with the slab held still, so by the reduced mass the stretch of a bond to one of its atoms is too low, by up to about half where that atom is much the lighter. Reactants and products are each at their lowest found, and apart, from runs that aren't among those timed here. Atoms count as bonded within 1.22 times the sum of their covalent radii plus 0.1 Å, and hollows of different stacking aren't told apart.", "search": "The learned potential PET-MAD began 18 scans and 40 guesses with the bonds half made, and refined the lowest, which it also tried at 24 other places. Another learned potential climbed from 32 copies of the lowest tops. DFT tried 2 of the lowest paths, and a lower one may exist. Moves between sites and conformers are taken to be faster than the step. One calculator jumped between all these structures, which is the likely cause of any warning on its trajectory's energy.", "known_errors": ["Against 15 barriers of small molecules on Ru, Rh, Ir and NiAl, derived from measurements (three are those of functionals that match molecular beams, one of them RPBE), the mean absolute error was 0.41 eV (46% of the mean size) in rev-vdW-DF2, 0.50 (55%) in r²SCAN+rVV10, 0.35 (39%) in optB88-vdW and 0.16 (18%) in RPBE. On average rev-vdW-DF2 put the 7 from the gas 0.56 eV (77%) too low, the 5 splittings on the surface 0.29 eV (31%) too low and the 3 recombinations 0.28 eV (22%) too high. In rev-vdW-DF2, 29 differences between them of over 0.2 eV (0.87 on average) were 58% off, and 86% had the right sign. So rev-vdW-DF2 missed our pass mark (0.2 eV and 25%, with differences under 50% off and 85% right in sign). RPBE met it. Trends between faces are barely tested. No measured case had a halogen, a precursor or a large ligand, or was on Mo or a silicide.", "A random 162 steps were searched again on PET-MAD alone, about three times as hard and from another seed. In rev-vdW-DF2 its top was over 0.1 eV lower (about 14% of a typical barrier) in 24, and that much higher in 11. Only 10 of the lower ones were converged saddles that lead to the products, and those were at most 0.5 eV lower.", "As a test of the program alone, VASP made r²SCAN+rVV10 single points on the same structures for 1099 steps of smaller fragments without spin. Its barriers differed from our DFT code's by a mean 0.004 eV (0.6% of their mean size), and by at most 0.03."], "outcome": "The top is a saddle that was converged on DFT's forces, with a negative curvature along its mode. DFT relaxations from its two sides gave the structures before and after it. Those could stop at 0.05 eV/Å, so either may be a shelf and no true minimum.", "top_above_the_reactants_eV": {"rev-vdW-DF2": 0.29, "r²SCAN+rVV10": 0.33, "optB88-vdW": 0.3, "RPBE": 0.25, "range": "0.08 eV, 27% of their mean size (0.04 eV without RPBE)"}, "reaction_energy_eV": {"rev-vdW-DF2": 0.05, "r²SCAN+rVV10": 0.09, "optB88-vdW": 0.03, "RPBE": -0.1, "range": "0.19 eV, of values near zero (0.06 eV without RPBE)", "signs": "differ, but only by RPBE's"}, "rates": {"about": "By transition-state theory, at kT/h over the highest in free energy of the top and the two sides, with no tunnelling, diffusion or count of equivalent paths. Where two fragments meet, a constant is per site, and is to be multiplied by both coverages. The adsorbate's atoms vibrate harmonically on a rigid slab, with imaginary modes and those under 50 cm⁻¹ raised to that, which understates the entropy of what is loosely bound.", "°C": [200, 300, 400], "forward": {"rev-vdW-DF2_zero_point_change_to_the_top_eV": -0.05, "rev-vdW-DF2_prefactor_over_the_top_at_300_°C_per_s": "1.2e+13", "log10_rate_constant_per_s": {"rev-vdW-DF2": [10.5, 11.0, 11.3], "r²SCAN+rVV10": [10.0, 10.6, 11.0], "optB88-vdW": [10.4, 10.9, 11.3], "RPBE": [10.9, 11.3, 11.6], "range": [0.9, 0.7, 0.6], "range_without_RPBE": [0.5, 0.4, 0.3]}}, "backward": {"rev-vdW-DF2_zero_point_change_to_the_top_eV": 0.02, "rev-vdW-DF2_prefactor_over_the_top_at_300_°C_per_s": "5.6e+11", "log10_rate_constant_per_s": {"rev-vdW-DF2": [9.0, 9.5, 9.8], "r²SCAN+rVV10": [9.0, 9.5, 9.8], "optB88-vdW": [8.7, 9.3, 9.6], "RPBE": [7.8, 8.5, 9.0], "range": [1.2, 1.0, 0.8], "range_without_RPBE": [0.3, 0.2, 0.2]}}}, "in_rev-vdW-DF2": {"apart": {"SiH2N(CH3)2*": "N to 1 Ti; Si to 3 Si and 2 Ti; H to 1 Ti", "N(CH3)2*": "N to 1 Ti", "SiH2*": "Si to 3 Si and 2 Ti; H to 1 Ti"}, "along_the_path": {"before": {"eV_against_the_top_on_the_structures_mesh": -0.29, "parting_N5–Si10_Å": 1.88, "bonded": "N to 1 Ti; Si to 3 Si and 2 Ti; H to 1 Ti"}, "top": {"eV_against_the_top_on_the_structures_mesh": 0.0, "parting_N5–Si10_Å": 2.43, "bonded": "N to 1 Ti; Si to 3 Si and 2 Ti; H to 1 Ti"}, "after": {"eV_against_the_top_on_the_structures_mesh": -0.14, "parting_N5–Si10_Å": 3.15, "bonded": "N to 1 Ti; Si to 3 Si and 2 Ti; H to 1 Ti"}}, "at_the_top": {"bonds_to_the_slab_Å": {"N5–Ti(s)": [2.01], "Si10–Si(s)": [2.48, 2.48, 2.52], "Si10–Ti(s)": [2.7, 2.83], "H12–Ti(s)": [1.88]}, "own_bonds_Å": {"C1–N5": 1.47, "N5–C6": 1.46, "Si10–H11": 1.5, "Si10–H12": 1.71}, "bader_charge_e": -0.52, "bader_charges_e": {"C1": 0.31, "N5": -1.14, "C6": 0.32, "Si10": 1.16}, "work_function_eV": {"clean": 4.38, "with_it": 4.14}, "d_band_centre_of_the_bonded_atoms_when_clean_eV": 0.95, "largest_move_of_a_slab_atom_Å": 0.22, "wavenumbers_cm-1": "159i 71 101 142 185 205 209 251 259 274 340 468 486 590 771 908 1019 1054 1101 1112 1120 1209 1322 1379 1401 1412 1426 1428 1444 2067 2874 2882 2925 2936 2986 2995", "structure_Å": "C1 0.00 0.00 2.96; H2 -0.78 -0.19 3.72; H3 -0.28 0.90 2.39; H4 0.95 0.21 3.49; N5 0.17 -1.15 2.07; C6 0.54 -2.34 2.84; H7 0.60 -3.22 2.19; H8 -0.19 -2.54 3.65; H9 1.54 -2.19 3.31; Si10 -2.03 -1.69 1.19; H11 -2.43 -1.18 2.55; H12 -2.45 -3.27 1.67; Ti(s) 0.42 -0.78 0.12; Si(s) -0.92 -2.78 -0.74; Si(s) -3.85 -1.50 -0.55; Si(s) -2.11 0.42 -0.11; Ti(s) -3.08 -3.88 0.00"}}, "run_times": ["a search for a fragment's poses with the learned potential PET-MAD (84 atoms): 326 s on 16 vCPUs (AMD EPYC).", "a search for a step's saddles with the learned potential PET-MAD (84 atoms): 637 s on 16 vCPUs (AMD EPYC).", "rev-vdW-DF2 search for a saddle and its ends in our DFT code, with the learned potential PET-MAD choosing the steps (84 atoms): 943 s on 16 vCPUs (Intel Xeon).", "rev-vdW-DF2 relaxation of a slab in our DFT code (72 atoms): 31 s on 16 vCPUs (AMD EPYC).", "rev-vdW-DF2 single point on a slab in our DFT code, with a search for lower electronic states, 3 runs (72 to 84 atoms): 14 to 344 s each on 16 vCPUs (AMD EPYC).", "r²SCAN+rVV10 single point on a slab in our DFT code, with a search for lower electronic states, 2 runs (72 to 84 atoms): 104 to 148 s each on 16 vCPUs (AMD EPYC).", "optB88-vdW single point on a slab in our DFT code, with a search for lower electronic states, 2 runs (72 to 84 atoms): 31 to 63 s each on 16 vCPUs (AMD EPYC).", "RPBE single point on a slab in our DFT code, with a search for lower electronic states, 2 runs (72 to 84 atoms): 29 to 40 s each on 16 vCPUs (AMD EPYC, Intel Xeon).", "searches for saddles and their ends with a learned potential, and not DFT (84 atoms): 32 s on one shared H100.", "rev-vdW-DF2 force constants of an adsorbate by finite differences in our DFT code, 2 runs (84 atoms): 388 to 630 s each on 16 vCPUs (AMD EPYC)."]}